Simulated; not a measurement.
{"formula": "Nb6GaC4", "space_group": "Cmcm", "property": "relaxed structure and formation energy", "method": {"name": "r²SCAN", "program": "dft", "known_error": "On alloys and other crystals with few anions or none in our tests, it missed measured formation enthalpies by 0.05 eV per atom and volumes by 1.5% on average. Its competing phases and elements may have used one too. Put on one zero, their energies agreed within 0.13 meV per atom in nine of ten, but about one magnetic run in fifty ended in another state."}, "notes": ["A learned potential took the relaxation's first steps, and DFT finished it. No distortion of lower symmetry was looked for, except any that an order of spins or orbitals brings, so the crystal may be unstable against one.", "The hull is built from a list of measured and predicted phases of these elements, in the same method. Most of those were relaxed by a learned potential and then loosely by DFT, which in a few left the potential's cell as it was.", "In our tests the cohesive energies of 22 transition metals missed by 0.4 eV per atom on average, and a compound carries its elements' errors in proportion.", "The states at the Fermi level are averaged over about 0.1 eV.", "A label such as Nb1 counts that element's sites, in the structure's order.", "The formation energy is relative to bcc Nb, α-Ga and graphite.", "Our list of phases has no other structure of this formula, so none was compared."], "values": {"formation_energy_eV_per_atom": -0.64, "energy_above_hull_meV_per_atom": 19, "cohesive_energy_eV_per_atom": 7.18, "band_gap_eV": 0.0, "states_at_fermi_level_per_eV_per_atom": 0.35, "unenhanced_sommerfeld_coefficient_mJ_per_K2_per_mol_of_atoms": 0.83, "density_g_per_cm3": 7.85, "volume_Å3_per_atom": 12.98, "magnetic_order": "none", "dimensions_of_bonding": 3, "is_polar": false, "nearest_neighbours_Å": {"Nb–C": 2.13, "Nb–Ga": 2.61}, "neighbours": {"Nb1": "6 C (2 at 2.25 and 4 at 2.28 Å) and 12 Nb (4 at 3.01, 4 at 3.15 and 4 at 3.24 Å) [NbC₆ octahedron]", "Nb2": "2 C at 2.18 Å (151° apart), 2 Ga at 2.61 Å and 10 Nb (4 at 3.00, 2 at 3.24 and 4 at 3.36 Å) [1 more Ga at 3.26 Å]", "Nb3": "5 C (1 at 2.16, 2 at 2.26 and 2 at 2.30 Å), 12 Nb at 3.00 to 3.36 Å and 1 Ga at 3.06 Å", "Nb4": "3 C (1 at 2.13 and 2 at 2.16 Å), 2 Ga at 2.68 Å and 10 Nb at 3.00 to 3.30 Å", "Ga": "8 Nb (2 at 2.61, 4 at 2.68 and 2 at 3.06 Å)", "C1": "6 Nb at 2.16 to 2.26 Å", "C2": "6 Nb at 2.13 to 2.30 Å"}, "shortest_distances_of_other_pairs_Å": {"Ga–Ga": 3.24}, "lowest_mixture_of_other_formulas": [{"formula": "Nb6C5", "space_group": "P3_112", "share_of_atoms": 0.6, "formation_energy_eV_per_atom": -0.702, "structure_is_by_analogy": true}, {"formula": "Nb2GaC", "space_group": "P6_3/mmc", "share_of_atoms": 0.218, "formation_energy_eV_per_atom": -0.604, "structure_is_from": "the Materials Project"}, {"formula": "Nb3GaC", "space_group": "Cmcm", "share_of_atoms": 0.182, "formation_energy_eV_per_atom": -0.582, "structure_is_from": "OQMD"}], "energy_above_that_mixture_meV_per_atom": 19}, "structure": {"cell": {"a": 3.243, "b": 10.608, "c": 16.601}, "sites": [["Nb", "4a", 0, 0, 0], ["Nb", "4c", 0, 0.1412, 0.25], ["Nb", "8f", 0, 0.2786, 0.58], ["Nb", "8f", 0, 0.4612, 0.1507], ["Ga", "4c", 0, 0.8336, 0.25], ["C", "8f", 0, 0.0889, 0.1229], ["C", "8f", 0, 0.3614, 0.0392]], "relaxed_in": "r²SCAN", "before_relaxation": {"source": "a calculated one from the Alexandria database", "space_group": "Cmcm", "cell": {"a": 3.255, "b": 10.688, "c": 16.694}, "sites": [["Nb", "4a", 0, 0, 0], ["Nb", "4c", 0, 0.1415, 0.25], ["Nb", "8f", 0, 0.278, 0.5797], ["Nb", "8f", 0, 0.4615, 0.1503], ["Ga", "4c", 0, 0.8343, 0.25], ["C", "8f", 0, 0.0893, 0.123], ["C", "8f", 0, 0.3614, 0.0393]]}}, "notes_on_the_results": {"notes": ["Through its 2 to 6 C, each Nb shares edges with 0 to 12 Nb, and corners with 6 to 10 Nb (Nb–C–Nb 87 to 179°). That count leaves out Ga.", "No lower state came from starting with parallel or opposed spins."]}, "run_times": {"relaxation_and_ground_state": ["The learned potential PET-MAD, first guess at the structure, which DFT may not use (22 atoms): 14 s on 4 vCPUs (Intel Xeon).", "r²SCAN single point, 11 runs: from 21 s (22 atoms, 225 k-points, light settings) to 5.3 min (22 atoms, 225 k-points, spin-polarised, light settings) on 4 vCPUs, summing to 15 min.", "r²SCAN single point (44 atoms, 80 k-points, spin-polarised, light settings): 1.7 min on 16 vCPUs (Intel Xeon).", "r²SCAN single point (44 atoms, 80 k-points, spin-polarised, light settings): 4 s on one H100 GPU.", "r²SCAN relaxation (22 atoms, 160 k-points, 5 steps): 12 s on 16 vCPUs (AMD EPYC).", "r²SCAN single point with band energies (22 atoms, 160 k-points, bands at 170 k-points): 58 s on 4 vCPUs (AMD EPYC).", "Together these used 96 vCPU-minutes and 4 s of an H100."]}}